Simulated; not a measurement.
{"formula": "Sr2Eu2Bi2O", "space_group": "I4/mmm", "property": "electric field gradients and quadrupole couplings", "method": {"name": "r²SCAN+rVV10", "program": "dft", "known_error": "In our tests on 74 crystals, none a known magnet or with a U, 83 quadrupole couplings lay typically 10% from the measured ones, but small ones can be far off, and in four salts with nearly degenerate d orbitals Fe's Mössbauer splittings were mostly 1.6 to 3 times too large."}, "notes": ["The gradients are for atoms at rest. Vzz is the tensor's principal value of largest size. A coupling is the size of eQVzz/h, for the isotope's tabulated quadrupole moment Q (Stone, IAEA, INDC(NDS)-0833, 2021, and for Bi arXiv:2503.19488). The gradients are calculated with harder PAW data than usual, which can change the gradients at elements other than Bi by about a tenth.", "Spin–orbit coupling is left out, which can move the gradients at and beside Eu and Bi. In our tests it moved some heavy elements' by next to nothing, and Bi's in Bi₂Se₃ by over half.", "We haven't compared a gradient at Eu with measurement, so the known error doesn't cover it.", "The gradients are those of the magnetic state, whose order, uneven filling of the orbitals or slight distortion can give a site a gradient or an asymmetry that the structure's symmetry forbids. Where it makes a site's atoms differ, the largest is given. An NQR line leaves out the hyperfine field of that order, which would split it.", "The remaining notes are on the crystal's structure and ground state.", "r²SCAN can make the volume of a compound of divalent Eu 5% too small."], "caution": "Some of these results are doubtful; see the notes after them.", "values": {"sites": {"Sr": {"Vzz_1e21_V_per_m2": -0.47, "asymmetry": 0.0, "isotope": "87Sr", "quadrupole_coupling_size_MHz": 3.44, "highest_NQR_line_MHz": 0.574}, "Eu": {"Vzz_1e21_V_per_m2": -22.3, "asymmetry": 0.18, "isotope": "151Eu", "quadrupole_coupling_size_MHz": 486, "highest_NQR_line_MHz": 145}, "Bi": {"Vzz_1e21_V_per_m2": -6.01, "asymmetry": 0.0, "Vzz_axis": "along c (towards a neighbouring Sr)", "isotope": "209Bi", "quadrupole_coupling_size_MHz": 61.3, "highest_NQR_line_MHz": 10.2}, "O": {"Vzz_1e21_V_per_m2": 3.64, "asymmetry": 0.0, "isotope": "17O", "quadrupole_coupling_size_MHz": 2.26, "highest_NQR_line_MHz": 0.677}}}, "structure": {"cell": {"a": 4.928, "c": 17.328}, "sites": [["Sr", "4e", 0, 0, 0.1664], ["Eu", "4c", 0, 0.5, 0], ["Bi", "4e", 0, 0, 0.3632], ["O", "2a", 0, 0, 0]], "relaxed_in": "r²SCAN+rVV10", "starting_structure": "a calculated one, made by putting other elements into a structure from the Materials Project or the Crystallography Open Database and relaxing it with the learned potential PET-OMat"}, "ground_state": {"method": "r²SCAN+rVV10", "program": "dft", "energy_above_hull_meV_per_atom": 0, "magnetic_order": "ferromagnetic", "kind_of_order_is_decided_in_this_method": false}, "notes_on_the_results": {"notes": ["By Löwdin's projections, Bi's p orbital along the axis of Vzz holds 1.31 electrons, and the two across it 1.30 each on average. These counts move charge from anions to cations, so they compare only between sites with like neighbours, and to about 0.03 electron. In our tests an imbalance of under 0.2 electron followed the gradient poorly.", "At Sr, Eu and O, a coarser mesh of k-points may change the gradient by up to a quarter, or by 0.04 × 10²¹ V/m² where it is small.", "The remaining notes are on the crystal's structure and ground state.", "The magnetic order is undecided, since the lowest states are too close to rank with confidence.", "r²SCAN puts europium's filled 4f states too high, which often closes a gap, and then makes its magnetic order unreliable. In that functional the crystal's electrons nearly fill whole bands, so the real one may well be a semiconductor.", "Spin–orbit coupling takes the ground state's density of states at the Fermi level from 0.07 to 0.20 per eV per atom.", "r²SCAN+rVV10 can choose the wrong magnetic order in a metal."]}, "run_times": {"this_property": ["r²SCAN+rVV10 single point with electric field gradients, 2 runs (7 atoms, spin-polarised, 800 eV cutoff): 3.0 min (972 k-points) and 4.0 min (1,944 k-points) on 16 vCPUs (Intel Xeon).", "r²SCAN+rVV10 single point (7 atoms, 392 k-points, spin-polarised): 21 s on 16 vCPUs (Intel Xeon).", "Together these used 2.0 vCPU-hours."]}}